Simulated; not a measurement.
{"formula": "NbP2S8", "space_group": "P-4n2", "property": "surface energy and band edges", "of": {"face": "(1 0 1)", "terminations": ["half a plane of S, with S at 0.27 Å beneath it as cut", "half a plane of S, with P at 0.47 Å beneath it as cut"]}, "method": {"name": "r²SCAN on a slab, with HSE06 for the band edges that are marked so", "program": "dft", "known_error": "In our tests on ten faces, ionisation energies were on average 0.4 eV off in HSE06 and 0.8 in r²SCAN, and up to 1.1 and 1.7 too low (MgO), and seven faces' affinities 0.3 and 0.4 eV off on average, and up to 0.9 and 1.2; the surface energy is untested."}, "notes": ["The band edges are the crystal's own, and leave out the face's states in the gap, which either side may hold.", "The cut leaves half of one plane on each side, and a face that ends in a whole plane can have very different values.", "The cut breaks 2.3 P–S (2.12 Å) bonds per nm², for the two new faces together.", "The slab's two sides differ, so its energy and stress are their means, and any pair of numbers is in the order of the terminations.", "The slab is bare and stoichiometric. A learned potential (PET-OMat) chose its cut and starting positions, from which r²SCAN relaxed it, with its middle held. A reconstruction may have been missed.", "The remaining notes are on the crystal's structure and ground state.", "The gap in r²SCAN is typically 20 to 30% too narrow, by our tests."], "caution": "Some of these results are doubtful; see the notes after them.", "values": {"mean_surface_energy_J_per_m2": 0.16, "ionisation_energy_eV": [6.02, 5.8], "electron_affinity_eV": [4.24, 4.02], "ionisation_energy_hse06_eV": [6.43, 6.19], "electron_affinity_hse06_eV": [3.96, 3.73], "empty_surface_states_below_conduction_bottom_eV": 1.11, "mean_tensile_surface_stress_averaged_over_directions_N_per_m": 0.0, "outer_atoms_move_out_from_slab_middle_A": [{"S": -0.15}, {"S": 0.99}]}, "structure": {"cell": {"a": 12.155, "c": 7.579}, "sites": [["Nb", "4f", 0.0832, 0.4168, 0.25], ["P", "8i", 0.075, 0.1737, 0.0746], ["S", "8i", 0.0095, 0.7762, 0.2863], ["S", "8i", 0.0214, 0.8537, 0.8456], ["S", "8i", 0.0582, 0.5591, 0.4868], ["S", "8i", 0.1843, 0.2874, 0.0089]], "relaxed_in": "r²SCAN", "starting_structure": "a measured one from the Crystallography Open Database", "slab": {"atoms": 132, "thickness_A": 19.3, "surface_cell": {"a": 12.16, "b": 14.32, "gamma": 90.0}}}, "ground_state": {"method": "r²SCAN", "program": "dft", "energy_above_hull_meV_per_atom": 0, "magnetic_order": "none"}, "notes_on_the_results": {"notes": ["Relaxing moves S atoms by up to 1.3 Å, so the values are of a face that has rearranged, and may no longer end as it was cut.", "Another cut of this face gives 0.16 J/m², as the mean of its two sides.", "The remaining notes are on the crystal's structure and ground state.", "Its volume ends 7% larger than in the measured structure from which it began, which is beyond the usual error."]}, "run_times": {"this_property": ["The learned potential PET-OMat, first guess at the structure, which DFT may not use (44 atoms): 10 s on 4 vCPUs (AMD EPYC).", "The learned potential PET-OMat, screening and relaxations of candidate slabs, 4 runs: from 3.2 min (at most 128 atoms, 1 face) to 10 min (at most 200 atoms, 7 faces) on 16 vCPUs, summing to 21 min.", "r²SCAN relaxation in a fixed cell, 10 runs (cell with vacuum): from 44 s (88 atoms, 4 k-points, 6 steps) to 3.3 min (132 atoms, 4 k-points, 9 steps) on 16 vCPUs (AMD EPYC), summing to 16 min.", "r²SCAN single point, 20 runs: from 15 s (88 atoms, 1 k-point, cell with vacuum) to 5.0 min (132 atoms, 20 k-points, cell with vacuum) on 16 vCPUs (AMD EPYC), summing to 25 min.", "r²SCAN single point, 3 runs: from 19 s to 22 s (both of those: 44 atoms, 16 k-points) on 4 vCPUs (AMD EPYC), summing to 63 s.", "r²SCAN single point with band energies, 4 runs (132 atoms, cell with vacuum): from 2.7 min (4 k-points, bands at 8 k-points) to 5.3 min (6 k-points, bands at 12 k-points) on 16 vCPUs (AMD EPYC), summing to 15 min.", "r²SCAN single point with band energies (44 atoms, 8 k-points, bands at 1 k-point): 14 s on 4 vCPUs (AMD EPYC).", "HSE06 single point with band energies (44 atoms, 4 k-points, bands at 1 k-point): 29 s on 32 vCPUs (AMD EPYC).", "HSE06 single point, 4 runs (88 atoms, cell with vacuum): from 61 s (1 k-point) to 7.2 min (4 k-points) on 16 vCPUs (AMD EPYC), summing to 16 min.", "Together these used 25 vCPU-hours.", "These runs were for 6 cuts of its faces together."]}}